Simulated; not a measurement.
{"formula": "CaZnOS", "space_group": "Pnma", "property": "electric field gradients and quadrupole couplings", "method": {"name": "r²SCAN", "program": "dft", "known_error": "In our tests on 74 crystals, 83 quadrupole couplings of various elements lay typically 10% from the measured ones, and within 25% four times in five, though small ones can be far off."}, "notes": ["The gradients are for atoms at rest. Vzz is the tensor's principal value of largest size. A coupling is the size of eQVzz/h, for the isotope's tabulated quadrupole moment Q (Stone, IAEA, INDC(NDS)-0833, 2021).", "The remaining notes are on the crystal's structure and ground state.", "The gap in r²SCAN is typically 20 to 30% too narrow, by our tests."], "values": {"sites": {"Ca": {"Vzz_1e21_V_per_m2": -3.47, "asymmetry": 0.7, "isotope": "43Ca", "quadrupole_coupling_size_MHz": 3.43, "highest_NQR_line_MHz": 0.696}, "Zn": {"Vzz_1e21_V_per_m2": -5.82, "asymmetry": 0.49, "Vzz_axis": "at 18° to its shortest bond (to O)", "isotope": "67Zn", "quadrupole_coupling_size_MHz": 17.2, "highest_NQR_line_MHz": 4.94}, "O": {"Vzz_1e21_V_per_m2": 5.35, "asymmetry": 0.8, "isotope": "17O", "quadrupole_coupling_size_MHz": 3.31, "highest_NQR_line_MHz": 0.905}, "S": {"Vzz_1e21_V_per_m2": -4.32, "asymmetry": 0.6, "isotope": "33S", "quadrupole_coupling_size_MHz": 7.25, "highest_NQR_line_MHz": 3.83}}}, "structure": {"cell": {"a": 5.711, "b": 3.749, "c": 13.141}, "sites": [["Ca", "4c", 0.2479, 0.25, 0.0919], ["Zn", "4c", 0.1608, 0.25, 0.8143], ["O", "4c", 0.3143, 0.25, 0.6849], ["S", "4c", 0.2429, 0.25, 0.4171]], "relaxed_in": "r²SCAN", "starting_structure": "a calculated one from the Open Quantum Materials Database"}, "ground_state": {"method": "r²SCAN", "program": "dft", "energy_above_hull_meV_per_atom": 24, "magnetic_order": "none"}, "notes_on_the_results": {"notes": ["The remaining notes are on the crystal's structure and ground state.", "Another structure of this formula, one from the Materials Project in space group P6_3mc, lies 19 meV per atom below the crystal."]}, "run_times": {"this_property": ["r²SCAN single point with electric field gradients (16 atoms, 140 k-points): 15 s on 4 vCPUs (AMD EPYC)."]}}